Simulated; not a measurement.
{"formula": "KLiNpBr5", "space_group": "C2/c", "property": "orbital make-up of the electronic states", "method": {"name": "r²SCAN+U (U = 1 eV on Np), with Löwdin's projections of the states", "program": "dft", "known_error": "We haven't tested it with a U on an f shell, and without a U another choice of orbitals often changes a share by 10 to 60% of itself, and typically moves a centre by 0.1 eV, or by 0.3 for an early metal's d and 0.7 for a metal's p."}, "notes": ["The DFT code projects the states on free atoms' orbitals, made orthogonal by Löwdin's method, and our own script averages over energy, so counts and shares are approximate.", "A shell's centre is the mean energy of the middle 80% of its filled states, over all its element's atoms, and its marks are the means around their 10% and 90% points. Its count includes its share of the bonds, so a formally empty shell has one too.", "Energies are from the valence-band top, and states are counted down to −12 eV, or −17 for K 3p, Np 6d and Br 4p. A shell may have gaps between its marks, so its centre is a mean and needn't be a level. Weight in a distant band can pull a mark far out, and the centre too.", "The U lowers the filled states of the shell that it acts on and raises the empty ones, so these figures depend on its size.", "In reality the 5f states of Np are much changed by spin–orbit coupling and by correlation, which are left out, so their figures are only a rough guide.", "The shares of the highest filled and the lowest empty state are means over any states that are degenerate with them. Those within 0.3 eV can differ, since a flatter band nearby can outweigh that state.", "The rest of the states lies in shells that aren't named, such as most elements' outer s, or in no orbital, as between the atoms. Most metals' empty p shells aren't projected on, so their neighbours' counts and shares take in part of that weight.", "The d shell of Np is wide enough to take in part of the neighbours' states, so its weight in the filled states can be too high.", "These states are calculated without spin–orbit coupling, which would split Br 4p.", "The remaining notes are on the crystal's structure and ground state.", "The ground state's moments on neptunium are the spins alone, without the orbital moments that spin–orbit coupling brings. The real moments on neptunium, and their order, may be quite different, or they may vanish.", "With spin–orbit coupling a gap in r²SCAN+U is usually too narrow, so it needn't be nearer the real one than the gap without.", "r²SCAN+U can choose the wrong magnetic order, or give one to a crystal that really has none."], "caution": "The crystal's structure or ground state is in some doubt; see the notes after the results.", "values": {"filled_shells": {"K 3p": {"electrons_per_atom": 6.0, "centre_eV": -13.24, "lower_mark_eV": -13.3, "upper_mark_eV": -13.2}, "Np 6d": {"electrons_per_atom": 1.7, "centre_eV": null, "lower_mark_eV": null, "upper_mark_eV": -2.2}, "Np 5f": {"electrons_per_atom": 4.2, "centre_eV": -0.43, "lower_mark_eV": -1.9, "upper_mark_eV": -0.1}, "Br 4p": {"electrons_per_atom": 5.5, "centre_eV": -2.39, "lower_mark_eV": -3.4, "upper_mark_eV": -1.7}}, "shares_within_0.3_eV_of_the_valence_band_top_percent": {"Np 5f": 85, "Br 4p": 14, "the rest": 1}, "shares_within_0.3_eV_of_the_conduction_band_bottom_percent": {"Np 5f": 95, "Br 4p": 2, "Np 6d": 1, "the rest": 2}, "shares_of_the_highest_filled_state_percent": {"Np 5f": 79, "Br 4p": 21}, "shares_of_the_lowest_empty_state_percent": {"Np 5f": 96, "Br 4p": 1, "the rest": 3}, "other_spins_edge_below_the_valence_band_top_eV": 1.49, "other_spins_edge_above_the_conduction_band_bottom_eV": 0.83, "top_and_bottom_have_opposite_spins": false}, "structure": {"cell": {"a": 9.323, "b": 12.702, "c": 10.521, "beta": 113.07}, "sites": [["K", "4e", 0, 0.3613, 0.25], ["Li", "4e", 0, 0.689, 0.25], ["Np", "4a", 0, 0, 0], ["Br", "4e", 0, 0.0996, 0.25], ["Br", "8f", 0.1287, 0.1999, 0.6262], ["Br", "8f", 0.1821, 0.4326, 0.9402]], "relaxed_in": "r²SCAN+U (U = 1 eV on Np)", "starting_structure": "a calculated one from the Alexandria database"}, "ground_state": {"method": "r²SCAN+U", "program": "dft", "energy_above_hull_meV_per_atom": 45, "magnetic_order": "ferromagnetic", "kind_of_order_is_decided_in_this_method": false}, "notes_on_the_results": {"notes": ["Part of Np 6d lies far down, among the s bands, which pull its lower mark down to −14.6 eV, and can pull its centre too, which comes out at −4.49 eV, so neither is given as a value.", "The highest energy at which K 3p holds most of the states is −13.14 eV, and the next band begins 8.85 eV above that.", "The remaining notes are on the crystal's structure and ground state.", "The magnetic order is undecided, since the lowest states are too close to rank with confidence.", "The electrons with a U may settle in several states, and this is the lowest that a search found in this cell."]}, "run_times": {"this_property": ["r²SCAN+U single point with density of states (16 atoms, 48 k-points, 384-point k-mesh for the density of states, spin-polarised): 2.7 min on 16 vCPUs (Intel Xeon)."]}}